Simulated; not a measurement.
{"film": "amorphous In–Ga–Zn oxide (In:Ga:Zn = 3:2:1)", "defect": "one added H", "series": "Added H atoms in amorphous In–Ga–Zn oxide (In:Ga:Zn = 3:2:1), from site to site", "method": "Plane-wave PAW DFT in our DFT code, at the one k-point (¼, ¼, ¼) and at the film's own fixed lattice. r²SCAN found the structures, with the middle of a smooth cutoff at 330 eV in the searches and then at 540 eV. HSE06, DD-PBE0 and HISS are single points at those structures, at 510 eV. DD-PBE0 has 1/ε∞ = 0.267 of exact exchange, by the film's calculated ε∞, and HISS is a double range-separated hybrid. An even number of electrons was relaxed without spin, and then tested for a lower magnetic state in r²SCAN, but in the hybrids only at saddles with a narrow gap. \"HSE06, relaxed\" is no single point, but has each structure converged again in HSE06. At each charge DFT relaxed starting structures about the site, and for a full shell that stayed there a learned potential proposed more. The lowest form at the site was taken, which needn't be the lowest in the cell. Where hops were searched, it then settled, step by step, into any lower minimum that it reaches with its electrons kept, either over less than 0.2 eV or, if that minimum is no hop away, by a way no higher than its lowest hop. Values are for the settled form unless they say otherwise. H was searched throughout one sphere, of radius 3.5 Å about an O, so its forms lie at different places. At +1 it's a hydroxyl. At −1 it was searched as H⁻ on metal, and separately as a hydroxyl beside two electrons that metals trap within 4.2 Å of the H, and a level takes the lower of those in each method unless it says otherwise. That second search mostly began by drawing two metals together as the O between them made way. It had no learned potential, hops or settling, so how fast its form arises is unknown, and charge 0 wasn't started from it. A hop moves an O or H by over 1.5 Å to another site, or changes what an H is bonded to. It keeps any trapped electrons at every minimum and saddle on its way, and in r²SCAN has a barrier back of at least 0.15 eV. Its barrier is r²SCAN's highest saddle over the start, with no zero-point energy or correction for images. Where it has several, those within 0.1 eV of that one were tested too, and some lower ones, as where its prefactor is large. Its rate adds the waiting time over any of them that lengthens the wait by a quarter or more in some method. An untested one may still be the slowest. A rate is along that one way, and counts no time in any minimum but the start. A hop's end may fall further. A single hop may be undone, so these aren't the activation energies of diffusion. Climbing-image nudged elastic bands (NEBs) ran towards the likeliest neighbouring minima. A saddle was sought at each hump, and any that converged was relaxed down both sides, until saddles, or NEBs with no hump, joined the two ends, or a few rounds had run. The lowest hops found are given, with each sort of end in turn. Rates are from harmonic transition-state theory with quantum modes and no thermal expansion, times Skodje and Truhlar's tunnelling factor for a parabolic barrier. A prefactor is one saddle's rate divided by exp(−barrier/kT), so it includes the zero-point energy, which the barrier leaves out. Every method's rate has r²SCAN's prefactor, in which any other mode within 15 cm⁻¹ of zero counts as 15. The modes are the whole cell's, at the lower cutoff. Structures and charges are r²SCAN's. In, Ga and Zn count as bonded to O within 2.65, 2.35 and 2.5 Å, and to H within 2.45, 2.2 and 2.25. A bond to O is broken or made if it passes that by 0.15 Å on both sides. Coordinates are in Å from the O, the vacant site, the H or the middle of two H.", "film's_making": "The film is modelled by 8 cubic, periodic and stoichiometric cells of 174 atoms, with no surface and no hydrogen of their own. A learned potential cooled each from a melt, at 10 K/ps from 1,900 to 700 K, at no pressure. r²SCAN relaxed the cells to zero pressure, though a cube keeps a shear stress of about 1 GPa, and aged them: it put a vacancy (neutral, and +2) or a proton at each O, or a hydride beside each metal atom, relaxed, undid that and relaxed again, and kept any form that was over 0.04 eV lower with no O–O or metal–metal bond. A wider search can still find lower ones. A sputtered or ALD film isn't made so, and its structure may differ.", "known_errors": "At 34 sites r²SCAN's search was repeated with twice the effort and another seed. Of their 50 lowest barriers, 37 stayed within 0.05 eV. The rest moved by a median of 24%, and three several-fold, mostly as the defect began in another form. At the full cutoff and with opposite finite differences, 12 hops' r²SCAN prefactors moved by 0.08 of a decade (root mean square; 20%), but the harmonic approximation itself wasn't tested. Converged again in cells eight times as large, in r²SCAN at the lower cutoff, 61 barriers moved by 0.10 eV (root mean square; 12% of their mean), and most where the defect rearranges the film widely. Nine more had saddles whose filled level lay over r²SCAN's conduction edge or within 0.3 eV of it, and at least four of those ionised. Even with their electrons kept at the defect, the nine fell by 25% on average (17% in HSE06 at those structures), and two by over 75%. At the same structures, 31 r²SCAN barriers differed in VASP by 0.05 eV (root mean square; 6%). Against the RPA at the same structures, 36 barriers of defects with H were on average 12% lower in r²SCAN, and 7 to 8% in HSE06 and DD-PBE0, while HISS's scattered by 12%. For 24 of bare vacancies, the root mean square difference was 5% in HSE06 and DD-PBE0, 10% in r²SCAN and 14% in HISS. ", "lab_check": "We found no measurement of single hops in a film, or of H⁻'s, so only H⁺'s long-range diffusion was tested. For H⁺ in crystalline In₂O₃, HSE06's diffusivity at 450 °C was 6 times the measured one, within our bar of 30 times, but its activation energy was 44% (0.21 eV) too high, which misses our bar of 25%. In amorphous InGaZnO₄, HSE06's diffusivity (a geometric mean of eight cells) was off from four measured ones by a factor of 12 (from the logarithms' root mean square), within the bar of 30, being about 12 times too low at 100 °C and 19 times too high at 400. Its activation energy was 54% (0.44 eV) over the slope through those four, which misses the bar of 25%, and the other methods' were 46 to 68% over. The search was widened after the first comparison, in which HSE06 had a factor of 14 and 61%. The four are from one study, by way of a later paper's figure, of films rich in H whose ratio we took to be 1:1:1, and don't lie on one line: deuterium's slope up to 200 °C is 0.89 eV, and H's from 300 °C is 1.29. In crystalline ZnO, where we set no bar as measured slopes disagree, HSE06's diffusivity at 300 °C was about 85 times two measured ones, which traps may lower. Models of films' anneals and transistors' drift that were built on like calculations have missed their tests against measurements.", "cell": {"atoms": "In36 Ga24 Zn12 O102", "side_Å": 13.08, "film's_density_g/cm³": 6.15}, "site": "cell 8, site 126, an O that was chosen at random, apart from its cell's others", "charges": [{"charge": "+1", "start": {"hydrogen_is": "a hydroxyl", "hydrogen": [{"nearest_O_Å": 0.981, "next_O_Å": 1.98, "between_those_O_Å": 2.82, "nearest_O's_metals": "In at 2.26 Å (6 O), In at 2.28 Å (7 O), In at 2.39 Å (6 O), In at 2.54 Å (6 O)", "Bader_charge_e": 0.6}]}, "search": "32 relaxations at neighbouring places, 73 NEBs and 96 saddles", "hops": [{"hop": "the proton moves to another O", "saddles_on_the_way": 2, "H_moves_Å": [0.9], "film's_change": {"furthest_move": "Ga by 1.08 Å", "move_over_0.5_Å": "1 Ga, 1 In and 1 O", "bonds_broken": "2 In–O and 1 Ga–O", "bonds_made": "2 In–O and 1 Ga–O"}, "saddle": {"its_unstable_mode_moves_most": "H", "hydrogen": [{"nearest_O_Å": 1.211, "next_O_Å": 1.27, "between_those_O_Å": 2.47, "nearest_O's_metals": "Ga at 1.87 Å (4 O), Zn at 1.96 Å (4 O), Zn at 2.23 Å (4 O)", "Bader_charge_e": 0.61}], "atoms_within_3.5_Å_of_the_moving_H_xyz": "H 0.00 0.00 0.00; O 1.18 -0.17 -0.18; O -1.27 0.00 0.02; Ga 1.50 -1.91 0.42; In -1.40 -1.63 -1.36; In -0.86 1.81 -1.60; Zn 2.19 1.51 0.02; O -0.73 0.05 -2.61; O 0.71 2.63 -0.51; O 0.25 -2.74 -0.61; O -0.37 -0.61 2.81; Zn 2.20 -0.61 -2.12; In -2.16 -1.30 1.99; In -3.13 1.31 0.18", "imaginary_wavenumber_cm⁻¹": 1006}, "end": {"hydrogen_is": "a hydroxyl", "hydrogen": [{"nearest_O_Å": 0.996, "next_O_Å": 1.81, "between_those_O_Å": 2.77, "nearest_O's_metals": "Ga at 1.88 Å (4 O), Zn at 1.99 Å (4 O), Zn at 2.39 Å (4 O)", "Bader_charge_e": 0.62}]}, "end_over_the_start_eV": {"r²SCAN": 0.21, "HSE06": 0.15, "DD-PBE0": 0.15, "HISS": 0.11, "HSE06, relaxed": 0.15}, "barrier_eV": {"r²SCAN": 0.37, "HSE06": 0.36, "DD-PBE0": 0.37, "HISS": 0.4, "HSE06, relaxed": 0.36}, "barrier's_range_across_methods": {"eV": 0.04, "percent_of_their_mean": 11}, "zero-point_change_eV": -0.12, "other_saddles_that_slow_it": [{"over_r²SCAN's_highest_eV": {"r²SCAN": -0.03, "HSE06": 0.0, "DD-PBE0": 0.0, "HISS": 0.0}, "imaginary_wavenumber_cm⁻¹": 113, "zero-point_change_eV": -0.01, "prefactor_THz": {"100 °C": 4.3, "250 °C": 4.2, "400 °C": 4.1}}], "rates": {"100 °C": {"prefactor_THz": 120.0, "log10_of_the_rate_per_second": {"r²SCAN": 7.9, "HSE06": 7.8, "DD-PBE0": 7.7, "HISS": 7.2, "HSE06, relaxed": 7.7}, "range_in_decades": 0.8, "H's_rate_over_D's": 1.2}, "250 °C": {"prefactor_THz": 38.0, "log10_of_the_rate_per_second": {"r²SCAN": 9.2, "HSE06": 9.1, "DD-PBE0": 9.1, "HISS": 8.7, "HSE06, relaxed": 9.1}, "range_in_decades": 0.5, "H's_rate_over_D's": 1.3}, "400 °C": {"prefactor_THz": 21.0, "log10_of_the_rate_per_second": {"r²SCAN": 9.9, "HSE06": 9.8, "DD-PBE0": 9.8, "HISS": 9.5, "HSE06, relaxed": 9.8}, "range_in_decades": 0.4, "H's_rate_over_D's": 1.3}}, "notes": ["Its rates, and H's over D's (in r²SCAN), count the other saddle given too, while the barrier and the prefactor beside them are those of r²SCAN's highest alone. A height over it is from single points at both saddles, as the search left them, with spin tested only at a narrow gap. Relaxed HSE06 takes HSE06's."]}, {"hop": "the proton moves to another O", "saddles_on_the_way": 2, "H_moves_Å": [1.9], "film's_change": {"furthest_move": "Ga by 1.09 Å", "move_over_0.5_Å": "1 Ga, 1 In and 1 O", "bonds_broken": "2 In–O and 1 Ga–O", "bonds_made": "2 In–O and 1 Ga–O"}, "saddle": {"its_unstable_mode_moves_most": "H", "hydrogen": [{"nearest_O_Å": 1.2, "next_O_Å": 1.33, "between_those_O_Å": 2.48, "nearest_O's_metals": "Ga at 2.07 Å (5 O), In at 2.19 Å (6 O), In at 2.19 Å (5 O)", "Bader_charge_e": 0.61}], "atoms_within_3.5_Å_of_the_moving_H_xyz": "H 0.00 0.00 0.00; O 0.22 -0.33 1.13; O -0.70 0.16 -1.12; In -1.74 -1.20 0.75; O -2.28 0.93 0.95; In -0.56 1.36 2.29; O 2.15 0.02 -1.74; Ga 2.20 -1.66 -1.01; In -0.77 -1.42 -2.57; Ga 0.87 -2.05 2.09; In -2.49 1.47 -1.13; O 0.59 2.89 1.35; O 2.15 -2.35 0.71; O -1.90 -2.52 -0.89; O 0.90 -2.53 -1.96; In -0.05 1.86 -2.77; O -0.82 -2.77 1.86", "imaginary_wavenumber_cm⁻¹": 1215}, "end": {"hydrogen_is": "a hydroxyl", "hydrogen": [{"nearest_O_Å": 0.97, "next_O_Å": 2.56, "between_those_O_Å": 2.97, "nearest_O's_metals": "Ga at 2.05 Å (5 O), In at 2.24 Å (6 O), In at 2.26 Å (5 O)", "Bader_charge_e": 0.59}]}, "end_over_the_start_eV": {"r²SCAN": 0.34, "HSE06": 0.35, "DD-PBE0": 0.35, "HISS": 0.34, "HSE06, relaxed": 0.34}, "barrier_eV": {"r²SCAN": 0.79, "HSE06": 0.79, "DD-PBE0": 0.81, "HISS": 0.88, "HSE06, relaxed": 0.79}, "barrier's_range_across_methods": {"eV": 0.09, "percent_of_their_mean": 11}, "zero-point_change_eV": -0.13, "rates": {"100 °C": {"prefactor_THz": 1000.0, "log10_of_the_rate_per_second": {"r²SCAN": 4.3, "HSE06": 4.3, "DD-PBE0": 4.1, "HISS": 3.2, "HSE06, relaxed": 4.3}, "range_in_decades": 1.2, "H's_rate_over_D's": 6.5}, "250 °C": {"prefactor_THz": 210.0, "log10_of_the_rate_per_second": {"r²SCAN": 6.7, "HSE06": 6.7, "DD-PBE0": 6.5, "HISS": 5.9, "HSE06, relaxed": 6.7}, "range_in_decades": 0.8, "H's_rate_over_D's": 3.4}, "400 °C": {"prefactor_THz": 97.0, "log10_of_the_rate_per_second": {"r²SCAN": 8.0, "HSE06": 8.1, "DD-PBE0": 7.9, "HISS": 7.4, "HSE06, relaxed": 8.1}, "range_in_decades": 0.6, "H's_rate_over_D's": 2.6}}}, {"hop": "the proton moves to another O", "saddles_on_the_way": 2, "H_moves_Å": [1.43], "film's_change": {"furthest_move": "O by 0.67 Å", "move_over_0.5_Å": "1 O"}, "saddle": {"its_unstable_mode_moves_most": "H", "hydrogen": [{"nearest_O_Å": 1.195, "next_O_Å": 1.25, "between_those_O_Å": 2.35, "nearest_O's_metals": "Ga at 1.90 Å (5 O), Zn at 2.06 Å (4 O), In at 2.15 Å (6 O)", "Bader_charge_e": 0.62}], "atoms_within_3.5_Å_of_the_moving_H_xyz": "H 0.00 0.00 0.00; O -0.15 1.18 -0.16; O 0.74 -1.00 -0.14; Zn 1.84 0.66 0.10; In -1.79 0.82 -1.50; O -2.40 -0.90 0.01; Ga -0.80 2.46 1.07; Ga 0.68 -2.71 0.62; Zn 1.51 -1.53 -1.97; O 2.22 1.11 1.86; O -1.60 -0.88 -2.58; O -2.54 2.17 0.05; O 2.69 1.70 -1.21; O -0.79 1.79 2.80; O -1.17 -1.48 2.88", "imaginary_wavenumber_cm⁻¹": 941}, "end": {"hydrogen_is": "a hydroxyl", "hydrogen": [{"nearest_O_Å": 0.984, "next_O_Å": 1.98, "between_those_O_Å": 2.53, "nearest_O's_metals": "Ga at 1.92 Å (5 O), Zn at 2.08 Å (4 O), In at 2.22 Å (6 O)", "Bader_charge_e": 0.62}]}, "end_over_the_start_eV": {"r²SCAN": 0.65, "HSE06": 0.65, "DD-PBE0": 0.65, "HISS": 0.67, "HSE06, relaxed": 0.64}, "barrier_eV": {"r²SCAN": 0.82, "HSE06": 0.83, "DD-PBE0": 0.84, "HISS": 0.9, "HSE06, relaxed": 0.82}, "barrier's_range_across_methods": {"eV": 0.08, "percent_of_their_mean": 9}, "zero-point_change_eV": -0.11, "rates": {"100 °C": {"prefactor_THz": 120.0, "log10_of_the_rate_per_second": {"r²SCAN": 3.0, "HSE06": 2.9, "DD-PBE0": 2.7, "HISS": 1.9, "HSE06, relaxed": 2.9}, "range_in_decades": 1.0, "H's_rate_over_D's": 3.9}, "250 °C": {"prefactor_THz": 39.0, "log10_of_the_rate_per_second": {"r²SCAN": 5.7, "HSE06": 5.6, "DD-PBE0": 5.5, "HISS": 4.9, "HSE06, relaxed": 5.6}, "range_in_decades": 0.7, "H's_rate_over_D's": 2.8}, "400 °C": {"prefactor_THz": 22.0, "log10_of_the_rate_per_second": {"r²SCAN": 7.2, "HSE06": 7.2, "DD-PBE0": 7.1, "HISS": 6.6, "HSE06, relaxed": 7.2}, "range_in_decades": 0.6, "H's_rate_over_D's": 2.3}}}]}, {"charge": "−1", "start": {"hydrogen_is": "H on metal", "hydrogen": [{"nearest_O_Å": 2.47, "its_metals": "In at 1.84 Å (5 O), In at 1.93 Å (5 O)", "Bader_charge_e": -0.45}]}, "search": "22 relaxations at neighbouring places, 17 NEBs and 19 saddles", "ionising": "It can give electrons to the conduction band, as it becomes a hydroxyl. In r²SCAN the lowest such way found has its top 0.84 eV over the start. That is only an upper bound, and has no rate, since the band lies well over its true edge at this k-point. That way is lower than any hop that was found at this charge, so in r²SCAN it would probably ionise first.", "hops": [{"hop": "H moves among the metals", "saddles_on_the_way": 2, "H_moves_Å": [2.42], "film's_change": {"furthest_move": "In by 1.33 Å", "move_over_0.5_Å": "1 In, 2 O and 2 Ga", "bonds_broken": "3 In–O and 2 Ga–O", "bonds_made": "3 In–O and 1 Ga–O"}, "saddle": {"its_unstable_mode_moves_most": "H", "hydrogen": [{"nearest_O_Å": 2.337, "its_metals": "In at 1.81 Å (6 O), Ga at 2.15 Å (4 O)", "Bader_charge_e": -0.4}], "atoms_within_3.5_Å_of_the_moving_H_xyz": "H 0.00 0.00 0.00; In 0.89 -0.18 1.56; Ga -0.05 2.07 -0.55; O 0.05 1.93 1.32; O 0.98 -2.19 0.32; O -1.38 1.27 -1.55; O -1.47 -1.45 -1.28; O 2.70 0.24 0.28; O 1.46 1.81 -1.82; Ga -1.33 -0.26 -2.70; Ga -0.49 -2.95 -0.73; Ga 2.50 -1.69 -0.68; O 1.94 -1.19 -2.39; O -0.74 -0.16 3.28; In -3.28 -0.64 -0.61", "imaginary_wavenumber_cm⁻¹": 194}, "end": {"hydrogen_is": "H on metal", "hydrogen": [{"nearest_O_Å": 2.356, "its_metals": "Ga at 1.62 Å (4 O), In at 2.28 Å (6 O)", "Bader_charge_e": -0.44}]}, "end_over_the_start_eV": {"r²SCAN": 0.94, "HSE06": 0.91, "DD-PBE0": 0.91, "HISS": 0.91, "HSE06, relaxed": 0.9}, "barrier_eV": {"r²SCAN": 1.11, "HSE06": 1.09, "DD-PBE0": 1.1, "HISS": 1.15, "HSE06, relaxed": 1.09}, "barrier's_range_across_methods": {"eV": 0.06, "percent_of_their_mean": 5}, "zero-point_change_eV": -0.04, "rates": {"100 °C": {"prefactor_THz": 18.0, "log10_of_the_rate_per_second": {"r²SCAN": -1.7, "HSE06": -1.5, "DD-PBE0": -1.5, "HISS": -2.2, "HSE06, relaxed": -1.5}, "range_in_decades": 0.8, "H's_rate_over_D's": 1.3}, "250 °C": {"prefactor_THz": 15.0, "log10_of_the_rate_per_second": {"r²SCAN": 2.5, "HSE06": 2.7, "DD-PBE0": 2.6, "HISS": 2.1, "HSE06, relaxed": 2.7}, "range_in_decades": 0.5, "H's_rate_over_D's": 1.2}, "400 °C": {"prefactor_THz": 14.0, "log10_of_the_rate_per_second": {"r²SCAN": 4.8, "HSE06": 5.0, "DD-PBE0": 4.9, "HISS": 4.6, "HSE06, relaxed": 5.0}, "range_in_decades": 0.4, "H's_rate_over_D's": 1.2}}}, {"hop": "from H on metal to a hydroxyl", "saddles_on_the_way": 1, "H_moves_Å": [2.44], "film's_change": {"furthest_move": "O by 0.77 Å", "move_over_0.5_Å": "1 O", "bonds_broken": "1 In–O and 1 Ga–O", "bonds_made": "1 Ga–O"}, "saddle": {"its_unstable_mode_moves_most": "H", "hydrogen": [{"nearest_O_Å": 1.404, "next_O_Å": 2.59, "between_those_O_Å": 2.83, "nearest_O's_metals": "Ga at 1.81 Å (4 O), Ga at 1.94 Å (5 O)", "its_metals": "In at 1.84 Å (4 O), In at 2.31 Å (5 O)", "Bader_charge_e": -0.07}], "atoms_within_3.5_Å_of_the_moving_H_xyz": "H 0.00 0.00 0.00; O 0.13 1.40 -0.03; In 1.16 -1.22 0.73; In -2.07 -0.77 -0.68; Ga 0.09 1.66 -1.82; Ga -0.88 1.73 1.59; O -2.29 0.48 1.10; O -1.16 0.45 -2.41; O 2.88 -0.63 -0.64; O -0.77 -1.20 2.70; O 2.04 0.00 2.34; O -1.20 -2.15 -2.06; O 1.21 -2.98 -0.57; O 1.67 1.19 -2.79", "imaginary_wavenumber_cm⁻¹": 1152}, "end": {"hydrogen_is": "a hydroxyl", "hydrogen": [{"nearest_O_Å": 0.99, "next_O_Å": 2.75, "between_those_O_Å": 2.84, "nearest_O's_metals": "Ga at 1.84 Å (4 O), Ga at 2.15 Å (5 O)", "Bader_charge_e": 0.46}], "trapped_electrons": {"of_the_highest_filled_level": "In with 4 O has 23% (and gains 0.85 e), In with 5 O has 5% (and gains 0.12 e)", "closest_of_those_metals": "In–In at 3.33 Å, against 4.96 in the perfect film"}}, "end_over_the_start_eV": {"r²SCAN": 0.65, "HSE06": 0.53, "DD-PBE0": 0.55, "HISS": 0.64, "HSE06, relaxed": 0.52}, "barrier_eV": {"r²SCAN": 1.19, "HSE06": 1.15, "DD-PBE0": 1.17, "HISS": 1.25, "HSE06, relaxed": 1.15}, "barrier's_range_across_methods": {"eV": 0.1, "percent_of_their_mean": 8}, "zero-point_change_eV": -0.04, "rates": {"100 °C": {"prefactor_THz": 90.0, "log10_of_the_rate_per_second": {"HSE06": -1.6, "DD-PBE0": -1.9, "HISS": -3.0, "HSE06, relaxed": -1.6}, "range_in_decades": 1.3, "H's_rate_over_D's": 3.2}, "250 °C": {"prefactor_THz": 43.0, "log10_of_the_rate_per_second": {"HSE06": 2.5, "DD-PBE0": 2.3, "HISS": 1.6, "HSE06, relaxed": 2.5}, "range_in_decades": 1.0, "H's_rate_over_D's": 2.0}, "400 °C": {"prefactor_THz": 33.0, "log10_of_the_rate_per_second": {"HSE06": 4.9, "DD-PBE0": 4.7, "HISS": 4.1, "HSE06, relaxed": 4.9}, "range_in_decades": 0.7, "H's_rate_over_D's": 1.7}}, "notes": ["At the saddle, in r²SCAN, the highest filled level lies over the conduction edge or within 0.3 eV of it, so in a larger cell the band may take its electrons.", "At the end, in r²SCAN, the highest filled level lies over the conduction edge or within 0.3 eV of it, so in a larger cell the band may take its electrons."]}]}], "note_on_the_runs": "A run of rough relaxations has up to four, with the time of all and the steps of the longest.", "run_times": ["rough r²SCAN relaxations of a search, in our DFT code, 15 runs (175 atoms): 359 to 2,547 s each on 4 vCPUs (AMD EPYC, Intel Xeon).", "rough r²SCAN bands, with their saddles and descents, in our DFT code, 31 runs (175 atoms): 256 to 4,329 s each on 8 vCPUs (AMD EPYC, Intel Xeon).", "rough r²SCAN bands, with their saddles and descents, in our DFT code, 59 runs (175 atoms): 271 to 5,394 s each on 4 vCPUs (AMD EPYC, Intel Xeon).", "r²SCAN saddle search and single point, in our DFT code, 6 runs (175 atoms): 209 to 1,050 s each on 8 vCPUs (AMD EPYC, Intel Xeon).", "single points in HSE06, DD-PBE0, HISS, with the search for lower states, in our DFT code, 10 runs (175 atoms): 43 to 128 s each on one H100.", "HSE06 saddle search and single point, in our DFT code, 5 runs (175 atoms): 32 to 37 s each on one H100.", "r²SCAN relaxation and single point, in our DFT code, 5 runs (175 atoms): 181 to 465 s each on 8 vCPUs (AMD EPYC, Intel Xeon).", "HSE06 relaxation and single point, in our DFT code, 5 runs (175 atoms): 24 to 31 s each on one H100.", "the whole cell's rough r²SCAN force constants, by finite differences, in our DFT code, 8 runs (175 atoms): 208 to 250 s each on one H100.", "single points in r²SCAN, HSE06, DD-PBE0, HISS, with the search for lower states, in our DFT code, 2 runs (175 atoms): 46 to 79 s each on one H100."]}